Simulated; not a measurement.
{"material": "amorphous SiO₂/largely crystalline HfO₂ with an oxide layer of 75% P and 25% Li", "family": "dipole layers between amorphous silica and largely crystalline hafnia", "design": {"dopant": "Li", "codopant": "P", "share": 75}, "added_cations_1e14_per_cm2": {"Li": 1.81, "P": 5.44}, "method": "Learned potentials made this structure. NEP89 quenched the two films, and PET-MAD relaxed them, and then, with every mass set to 25 u, melted the middle of the stack at 5000 K, held it at 3200 K for 4.5 ps, cooled it to 1400 K in 9 ps and then to 100 K, and relaxed it. r²SCAN at 500 eV (PAW, Γ point, dipole correction) then relaxed it for up to 12 steps, towards 0.12 eV/Å. Atoms tagged 0 stayed where the potentials put them, and those tagged 2 moved as one body. The undoped stacks' and crystalline oxides' values were calculated beforehand in the DFT code, with the same PAW files. A threshold shift is the vacuum step of a blank, which is the same stack with a layer of HfO₂, less this stack's. In trials with P alone, no chain of bonds joined the silica to the hafnia in 3 of 16 cells. The shift of such a cell is that of two separate faces with the oxide between them, and not of a bonded gate stack.", "check_against_measurements": "This method missed its check: for six elements, differences between mean shifts were 0.32 V off, where 0.25 was allowed and predicting no change gives 0.44. That supports a large change's direction, and not its size. The other quantities are unchecked. No measured shift was compared for Li. No measured shift was compared for P.", "limits": "There is no silicon channel, gate metal or fixed charge, and the layer was put at the interface by hand. The potentials have no explicit long-range electrostatics. PET-MAD's energies favour large dipoles more than r²SCAN's do, so it probably exaggerates differences between layers. The slab's free faces can set its gap. The melt's height is fixed by an assumed volume for each oxide, which the added thickness mostly repeats.", "note": "This is one small glass. Its step scatters from glass to glass by 0.6 to 1.2 V, depending on the layer, so only the mean of many is a prediction. A state's shares are as the DFT code divides it among the atoms, and another division would give other shares.", "zero_of_the_shifts": "The blank only adds HfO₂ to HfO₂, which should shift nothing, yet its vacuum step lies 0.26 ± 0.05 V from that of the stack with no layer, for an unknown cause. So the zero of these shifts is unsure by about that much, and those from the blank were mostly more negative than the measured ones.", "threshold_shift_of_all_cells_V": {"mean": -0.681, "standard_error": 0.123, "cells": 127, "mean_from_the_stack_with_no_layer": -0.417}, "r2SCAN": {"vacuum_step_hafnia_less_silica_eV": -0.718, "slab_gap_eV": 4.194, "highest_filled_state_shares": {"O": 0.95, "Si": 0.0, "Hf": 0.05, "P": 0.0, "Li": 0.0}, "lowest_empty_state_shares": {"O": 0.42, "Si": 0.0, "Hf": 0.57, "P": 0.01, "Li": 0.01}, "threshold_shift_V": -1.226, "largest_force_left_eV_per_angstrom": 4.376, "dopants": {"Li": {"effective_coordination_number": 3.34, "oxygen_bond_angstrom": 1.973, "share_of_its_oxygens_on_Si": 0.0, "share_of_its_oxygens_on_Hf": 0.75}, "P": {"effective_coordination_number": 3.93, "oxygen_bond_angstrom": 1.541, "share_of_its_oxygens_on_Si": 0.17, "share_of_its_oxygens_on_Hf": 0.7}}, "Si_O_Si_bridges": 45, "oxygens_on_one_Si": 6, "O_O_bonds": 0}, "structure_from_the_learned_potentials": {"cell_angstrom": [10.5, 10.5, 30.0], "elements": "O O O O O Si Si O Si Si Si Si O O O O O O Si O O O Si O Si Si O Si Si O O O O O O Si O O O O Si O O O O Si Si Si O O O Si Si Si O O O O O O O Si O O O Si O O Si Si O O Hf Hf O Hf Hf O Hf O O O O O Hf O O O O Hf O O Hf Hf Hf Hf Hf O Hf O O Hf Hf O O O O O O O O Hf O O Hf O Hf O O O O O Hf O O Hf O O O O O Hf O O O O Hf O Hf O O O Hf O O O O P O O O O O P Li P O O P O O P O P O O O Li", "tags": "111000101010110100111100010011000101110011101011010100111101110001110000212121122211121111122121111122212111222222222221211111122122211121121222111111111111111111111111", "positions_angstrom": [[8.129, 0.476, 10.642], [1.051, 7.188, 10.61], [0.191, 8.666, 12.59], [3.056, 2.138, 5.508], [9.836, 2.84, 7.801], [6.588, 8.017, 8.758], [10.21, 7.888, 11.212], [6.633, 6.939, 7.553], [3.133, 10.256, 10.175], [5.746, 5.693, 7.065], [6.001, 3.632, 11.449], [9.728, 3.36, 6.246], [9.884, 9.101, 10.199], [4.146, 0.47, 13.436], [7.892, 8.933, 8.603], [2.607, 1.268, 10.182], [4.562, 0.267, 6.675], [6.863, 2.815, 7.741], [7.286, 6.551, 11.481], [1.901, 3.188, 11.692], [6.902, 2.464, 12.153], [6.582, 7.352, 10.242], [1.737, 2.535, 6.342], [1.404, 1.349, 7.418], [3.181, 6.99, 6.921], [1.928, 6.312, 9.563], [0.522, 5.616, 8.75], [4.098, 9.515, 7.542], [1.29, 9.852, 12.55], [4.628, 8.533, 12.476], [2.936, 9.624, 8.694], [5.341, 8.984, 8.431], [10.031, 4.957, 6.372], [0.81, 0.856, 12.195], [1.696, 6.51, 6.52], [1.371, 1.846, 11.033], [4.642, 10.424, 10.753], [4.16, 6.608, 14.009], [3.284, 7.019, 8.556], [5.412, 4.876, 8.427], [4.968, 10.072, 12.291], [0.222, 1.944, 9.928], [6.945, 4.954, 11.309], [1.871, 3.975, 7.11], [4.531, 4.014, 12.094], [6.883, 3.196, 6.146], [2.89, 5.798, 14.527], [2.95, 4.4, 11.853], [3.531, 8.483, 6.419], [2.351, 5.058, 13.21], [0.426, 2.668, 5.386], [5.329, 7.634, 13.629], [5.512, 3.273, 8.541], [0.095, 1.511, 8.373], [2.334, 9.466, 11.36], [8.905, 6.925, 11.46], [2.795, 5.303, 10.502], [1.744, 6.432, 15.45], [6.562, 4.777, 6.017], [6.505, 10.361, 12.55], [8.617, 0.904, 13.381], [8.772, 10.001, 9.457], [9.449, 0.382, 8.276], [4.343, 6.039, 6.341], [8.344, 2.953, 5.538], [7.566, 0.978, 12.098], [5.592, 2.886, 10.072], [6.637, 6.969, 12.913], [0.892, 5.282, 7.212], [4.426, 1.811, 6.299], [4.299, 2.592, 7.722], [5.72, 2.302, 5.451], [7.468, 1.704, 24.184], [0.317, 8.532, 20.316], [2.215, 0.56, 24.603], [9.482, 5.552, 19.543], [3.967, 1.71, 24.184], [7.162, 0.356, 19.917], [7.584, 8.75, 20.465], [2.212, 5.814, 24.611], [0.465, 2.963, 22.605], [9.215, 8.253, 24.553], [4.096, 6.309, 19.991], [5.295, 4.813, 17.583], [2.523, 0.372, 19.036], [5.72, 0.56, 24.607], [0.159, 4.832, 18.168], [2.246, 4.137, 20.959], [2.218, 1.45, 20.616], [0.309, 6.386, 16.932], [6.487, 7.34, 19.497], [0.463, 5.489, 22.797], [3.963, 6.964, 24.181], [9.829, 0.816, 17.935], [9.216, 9.621, 23.075], [3.609, 2.905, 20.512], [5.833, 5.494, 19.444], [3.364, 2.341, 18.426], [7.811, 2.868, 20.358], [5.62, 3.969, 20.822], [9.213, 5.812, 24.614], [0.464, 1.706, 24.184], [5.716, 9.625, 23.078], [3.764, 9.156, 18.568], [5.715, 5.816, 24.611], [2.278, 9.154, 20.799], [0.624, 7.234, 18.814], [0.629, 10.069, 18.957], [7.468, 0.238, 22.786], [5.714, 3.002, 24.558], [9.216, 2.998, 24.567], [2.214, 9.627, 23.075], [2.212, 8.255, 24.547], [0.464, 8.215, 22.594], [7.466, 6.961, 24.183], [0.464, 0.242, 22.789], [9.215, 4.371, 23.092], [7.474, 2.961, 22.605], [5.711, 8.256, 24.553], [2.771, 4.872, 17.717], [3.966, 8.216, 22.595], [9.318, 4.118, 20.993], [2.399, 2.888, 16.795], [7.066, 8.194, 16.863], [9.3, 9.701, 21.016], [5.106, 8.832, 16.819], [9.31, 1.875, 19.499], [7.47, 8.21, 22.597], [3.964, 5.488, 22.798], [9.66, 8.106, 16.348], [3.968, 0.242, 22.791], [5.715, 4.376, 23.089], [2.217, 3.001, 24.559], [9.44, 5.131, 15.779], [1.222, 1.427, 17.539], [5.672, 9.191, 21.048], [0.463, 6.963, 24.181], [7.681, 4.568, 19.233], [4.074, 8.21, 20.382], [9.214, 0.555, 24.605], [9.14, 7.239, 20.577], [7.467, 5.488, 22.797], [2.212, 4.374, 23.088], [3.967, 2.964, 22.602], [0.805, 3.562, 15.835], [1.967, 10.01, 14.058], [8.677, 6.641, 17.921], [3.999, 5.412, 17.003], [7.093, 1.806, 15.288], [3.676, 10.017, 15.845], [5.862, 0.032, 17.75], [3.738, 4.708, 15.57], [9.144, 2.887, 17.066], [8.475, 1.468, 14.852], [7.049, 2.849, 16.941], [3.182, 0.309, 14.656], [6.472, 2.288, 18.698], [4.707, 0.908, 19.876], [8.493, 8.071, 17.351], [9.294, 2.855, 14.618], [9.249, 0.585, 15.848], [9.775, 3.663, 15.912], [2.869, 1.719, 15.14], [5.997, 0.848, 19.04], [8.692, 9.193, 18.426], [4.186, 6.917, 16.898], [5.602, 8.537, 14.903], [0.624, 2.756, 20.79]]}, "structure_after_r2SCAN": {"cell_angstrom": [10.5, 10.5, 30.0], "elements": "O O O O O Si Si O Si Si Si Si O O O O O O Si O O O Si O Si Si O Si Si O O O O O O Si O O O O Si O O O O Si Si Si O O O Si Si Si O O O O O O O Si O O O Si O O Si Si O O Hf Hf O Hf Hf O Hf O O O O O Hf O O O O Hf O O Hf Hf Hf Hf Hf O Hf O O Hf Hf O O O O O O O O Hf O O Hf O Hf O O O O O Hf O O Hf O O O O O Hf O O O O Hf O Hf O O O Hf O O O O P O O O O O P Li P O O P O O P O P O O O Li", "tags": "111000101010110100111100010011000101110011101011010100111101110001110000212121122211121111122121111122212111222222222221211111122122211121121222111111111111111111111111", "positions_angstrom": [[8.099, 0.457, 10.521], [1.195, 7.214, 10.574], [0.276, 8.624, 12.565], [3.056, 2.138, 5.508], [9.836, 2.84, 7.801], [6.588, 8.017, 8.758], [10.331, 7.878, 11.16], [6.633, 6.939, 7.553], [3.167, 10.233, 10.185], [5.746, 5.693, 7.065], [6.101, 3.55, 11.413], [9.728, 3.36, 6.246], [9.941, 9.102, 10.178], [4.26, 0.246, 13.454], [7.892, 8.933, 8.603], [2.632, 1.237, 10.172], [4.562, 0.267, 6.675], [6.863, 2.815, 7.741], [7.482, 6.453, 11.346], [1.96, 3.15, 11.69], [6.964, 2.364, 12.13], [6.664, 7.264, 10.189], [1.737, 2.535, 6.342], [1.404, 1.349, 7.418], [3.181, 6.99, 6.921], [1.976, 6.279, 9.524], [0.522, 5.616, 8.75], [4.098, 9.515, 7.542], [1.386, 9.813, 12.61], [4.763, 8.331, 12.292], [2.936, 9.624, 8.694], [5.341, 8.984, 8.431], [10.031, 4.957, 6.372], [0.906, 0.81, 12.22], [1.696, 6.51, 6.52], [1.407, 1.809, 11.045], [4.68, 10.389, 10.732], [4.699, 6.295, 13.824], [3.284, 7.019, 8.556], [5.412, 4.876, 8.427], [5.017, 9.918, 12.243], [0.25, 1.916, 9.936], [7.064, 4.865, 11.251], [1.871, 3.975, 7.11], [4.617, 3.943, 12.001], [6.883, 3.196, 6.146], [3.335, 5.643, 14.321], [3.045, 4.334, 11.724], [3.531, 8.483, 6.419], [2.552, 5.153, 13.022], [0.426, 2.668, 5.386], [5.614, 7.528, 13.409], [5.512, 3.273, 8.541], [0.095, 1.511, 8.373], [2.429, 9.443, 11.406], [9.088, 6.816, 11.267], [2.841, 5.183, 10.351], [2.29, 6.41, 15.266], [6.562, 4.777, 6.017], [6.557, 10.229, 12.447], [8.757, 0.618, 13.129], [8.802, 9.97, 9.43], [9.449, 0.382, 8.276], [4.343, 6.039, 6.341], [8.344, 2.953, 5.538], [7.59, 0.863, 12.003], [5.664, 2.821, 10.04], [6.996, 6.982, 12.79], [0.892, 5.282, 7.212], [4.426, 1.811, 6.299], [4.299, 2.592, 7.722], [5.72, 2.302, 5.451], [8.041, 1.023, 23.754], [0.884, 7.894, 19.867], [2.788, -0.121, 24.174], [10.108, 4.888, 19.028], [4.54, 1.03, 23.754], [7.617, 0.08, 19.72], [8.131, 8.058, 20.082], [2.785, 5.133, 24.182], [1.038, 2.283, 22.175], [9.788, 7.572, 24.123], [4.754, 5.793, 19.646], [5.943, 4.38, 17.036], [3.038, -0.025, 18.358], [6.293, -0.121, 24.177], [1.022, 4.169, 17.49], [2.76, 3.505, 20.524], [2.743, 0.781, 20.087], [0.728, 6.092, 16.414], [7.21, 6.62, 19.11], [1.036, 4.808, 22.367], [4.536, 6.283, 23.751], [10.306, 0.151, 17.53], [9.789, 8.94, 22.645], [4.124, 2.286, 20.058], [6.405, 4.869, 19.012], [3.702, 1.989, 18.002], [8.33, 2.263, 19.936], [6.19, 3.338, 20.392], [9.786, 5.131, 24.184], [1.038, 1.026, 23.754], [6.29, 8.944, 22.649], [4.242, 8.662, 18.218], [6.288, 5.135, 24.181], [2.752, 8.407, 20.475], [1.107, 6.543, 18.364], [1.179, 9.406, 18.397], [8.041, -0.442, 22.356], [6.288, 2.321, 24.129], [9.789, 2.318, 24.137], [2.787, 8.946, 22.645], [2.785, 7.574, 24.117], [1.037, 7.534, 22.164], [8.039, 6.28, 23.754], [1.037, -0.439, 22.359], [9.788, 3.69, 22.662], [8.048, 2.28, 22.175], [6.284, 7.575, 24.123], [3.531, 4.557, 17.649], [4.539, 7.535, 22.165], [9.945, 3.475, 20.503], [2.298, 2.972, 16.836], [7.436, 7.558, 16.438], [9.864, 9.024, 20.559], [5.515, 8.466, 16.556], [9.799, 1.287, 18.984], [8.043, 7.53, 22.167], [4.537, 4.807, 22.368], [10.021, 7.739, 16.007], [4.542, -0.439, 22.361], [6.288, 3.695, 22.659], [2.79, 2.32, 24.129], [10.037, 4.932, 15.15], [1.493, 1.116, 17.293], [6.242, 8.605, 20.565], [1.036, 6.282, 23.751], [8.265, 4.006, 18.829], [4.569, 7.66, 20.015], [9.787, -0.126, 24.175], [9.776, 6.486, 20.132], [8.04, 4.807, 22.368], [2.785, 3.693, 22.658], [4.54, 2.283, 22.172], [1.096, 3.037, 15.155], [2.071, 9.924, 14.118], [9.193, 6.029, 17.435], [4.581, 5.011, 16.678], [7.351, 1.466, 15.098], [3.846, 9.863, 15.908], [6.569, -0.553, 17.47], [3.987, 4.431, 15.307], [9.396, 2.862, 16.568], [8.717, 1.224, 14.582], [7.419, 2.701, 16.583], [3.333, 0.214, 14.724], [6.961, 1.824, 18.234], [5.158, 0.408, 19.313], [8.84, 7.478, 16.976], [9.404, 2.634, 14.157], [9.622, 0.371, 15.493], [10.122, 3.409, 15.354], [3.112, 1.614, 15.176], [6.545, 0.402, 18.664], [9.028, 8.539, 18.111], [4.783, 6.514, 16.576], [5.799, 8.531, 14.624], [1.178, 2.045, 20.386]]}, "run_times": ["melt and quench of 2 cells with the learned potential PET-MAD, 64 runs (168 atoms): 2,181 to 4,657 s each on 4 vCPUs (AMD EPYC, Intel Xeon).", "r²SCAN relaxation, 128 runs (168 atoms): 106 to 568 s each on 16 vCPUs (AMD EPYC, Intel Xeon).", "HSE06 single point, 4 runs (168 atoms): 390 to 736 s each on 16 vCPUs (AMD EPYC, Intel Xeon)."]}